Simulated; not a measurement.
{"subject": "Segregation of F as an interstitial to the coincidence interface of Al-terminated θ-CuAl2(001) with Ti(0001)", "series": ["Guests as interstitials at the coincidence interface of Al-terminated θ-CuAl2(001) with Ti(0001), in which the guest changes", "F as an interstitial at the interfaces of CuAl2 (θ phase), in which the other material or the faces that meet changes"], "method": "Plane-wave PAW r²SCAN, at a cutoff of 570 eV, with no spin–orbit coupling, zero-point energy or entropy. The periodic cell has 150 sites and one guest for every 1.08 nm² of the interface, 8.5 Å from its images. Its size is fixed, and its second interface, whose atoms are held, is 12.4 Å away across the CuAl2. The learned potential PET-MAD proposed forms at the interface from 66 starts. r²SCAN relaxed 8 of those forms, mostly the likeliest to be lowest. The perfect crystal, in a cell of 96 sites, was searched likewise. The potential also started the guest on the host's sites, with that atom pushed into a hole or onto the face, and in further holes. Forms that DFT found lower from those are included. Throughout, the perfect crystal included, the guest is an added atom. It may prefer another sort of site, which isn't compared here. A guest beside a vacancy wasn't tried, and a large one may lie lower there. Nor was it tried on the sites of the Ti or inside that, where it may lie lower. Relaxations ran to 0.015 eV/Å, looser than the program's default, on 4 k-points with a Gaussian smearing of 0.25 eV. Each energy is a single point on 26 k-points, at a smearing of 0.15 eV, with a search for lower electronic states, extrapolated to no smearing. In those the program solves a few k-points and interpolates to the rest, which isn't its default, and the search's trials take a coarser mesh. The other cells' meshes are about as dense. The other methods are such single points on r²SCAN's lowest structures, scaled to their own volume of CuAl2: PBEsol (510 eV, lengths × 1.0011) and RPBE (510 eV, lengths × 1.0199). Neighbours are an element's atoms up to 1.25 times as far as its nearest. A Bader charge is left out where the program warned that the basins are ill-defined. A segregation energy is a form's energy less that of the guest's lowest form in the perfect crystal, so a negative one means that the interface binds it. Whether the guest would dissolve or precipitate isn't tested.", "known_errors": "In our tests on 6 cases at interfaces, twice the area moved the lowest segregation energy by 0.04 eV on average (8% of the mean size, and at most 0.11 eV), and the change in the work of separation by 0.07 eV on average (8% of the mean size, and at most 0.18 eV). Harder searches on other potentials found a form over 0.05 eV lower, in the bulk or at the interface, in none of 20 random cases, and on the faces in 4 of 20. None of those tests had a compound wire or SiO2. An added guest in a conducting compound has many forms. ", "lab_check": "Too few measurements could be compared to pass or fail our segregation energies at interfaces. Against the only one, a loosely measured enthalpy at Al's interface with Al₂O₃, r²SCAN bound the guest too weakly, by 57% of the measured size.", "clean_interface": {"method": "r²SCAN", "surface_cells_of_wire_and_partner": [3, 15], "angle_between_their_shortest_lattice_vectors_deg": 15.0, "wire_strain_percent": 0, "partner_principal_strains_percent": [0.1, -3.6], "wire_thickness_A": 12.4, "partner_thickness_A": 9.3, "wire_atoms_in_a_full_layer": 18, "wire_atoms_added_at_the_interface": 0, "wires_outer_layers": [{"atoms": 18, "spacing_from_the_partners_first_layer_A": 2.48}], "pairs_across_the_interface": {"Al-Ti": {"shortest_A": 2.63, "within_3.37_A": {"pairs_per_nm2": 43.5, "mean_A": 2.87}}, "Cu-Ti": {"shortest_A": 2.8, "within_3.5_A": {"pairs_per_nm2": 5.6, "mean_A": 2.9}}}, "work_of_separation_J_m2": 3.29, "parted_face": "The faces keep the interface's own arrangement or number of atoms, so they aren't both perfect.", "work_of_adhesion_against_a_perfect_face_J_m2": 3.26, "work_of_parting_one_layer_within_the_wire_J_m2": 2.17, "partner": "Every layer of it has distorted, by 0.51 to 0.76 Å.", "doubts": ["Some of these results are doubtful; see the notes after them."], "found_by": "learned potentials' searches over translations and the number of the wire's formula units, with the lowest forms relaxed in r²SCAN. The orientation and termination were chosen, and the interface was kept sharp.", "notes_on_the_results": {"doubts": ["It has an electronic state 0.10 eV a cell below the one in which it was relaxed."]}}, "doubts": ["Some of these results are doubtful; see the notes after them."], "in_the_perfect_crystal": [{"form": "interstitial", "r²SCAN": {"nearest_site_of_the_clean_cell_A": 1.35, "guest_to_neighbours_A": {"Al": [1.77, 1.77]}, "guest_Voronoi_volume_A3": 12.7, "largest_move_of_the_host_A": 0.42, "guest_Bader_charge_e": -1.06, "guest_Hirshfeld_moment_muB": 0.0}, "PBEsol": {"guest_Hirshfeld_moment_muB": 0.0}, "RPBE": {"guest_Hirshfeld_moment_muB": 0.0}}, {"form": "interstitial", "r²SCAN": {"nearest_site_of_the_clean_cell_A": 1.43, "guest_to_neighbours_A": {"Al": [1.81, 1.81], "Cu": [2.35, 2.35]}, "guest_Voronoi_volume_A3": 11.2, "largest_move_of_the_host_A": 0.38, "guest_Bader_charge_e": -1.05, "guest_Hirshfeld_moment_muB": 0.0, "above_the_lowest_eV": 1.2}}], "at_the_interface": [{"form": "interstitial, 1.1 Å from the plane, towards the Ti", "such_places_per_nm2": 0.93, "r²SCAN": {"nearest_site_of_the_clean_cell_A": 1.51, "guest_to_neighbours_A": {"Ti": [1.97, 2.01, 2.03, 2.13]}, "guest_Voronoi_volume_A3": 13.3, "largest_move_of_the_host_A": 1.64, "guest_Hirshfeld_moment_muB": 0.01, "segregation_energy_eV": -0.66}, "RPBE": {"guest_Hirshfeld_moment_muB": 0.0}}, {"form": "interstitial, 1.1 Å from the plane, towards the Ti", "such_places_per_nm2": 0.93, "r²SCAN": {"nearest_site_of_the_clean_cell_A": 1.46, "guest_to_neighbours_A": {"Ti": [2.08, 2.1, 2.11, 2.2, 2.22]}, "guest_Voronoi_volume_A3": 11.4, "largest_move_of_the_host_A": 0.68, "guest_Hirshfeld_moment_muB": 0.0, "segregation_energy_eV": -0.58}}, {"form": "interstitial, 1.1 Å from the plane, towards the Ti", "such_places_per_nm2": 0.93, "r²SCAN": {"nearest_site_of_the_clean_cell_A": 1.81, "guest_to_neighbours_A": {"Ti": [2.09, 2.11, 2.13, 2.16, 2.17], "Al": [2.69]}, "guest_Voronoi_volume_A3": 11.1, "largest_move_of_the_host_A": 0.39, "guest_Hirshfeld_moment_muB": 0.01, "segregation_energy_eV": -0.42}}, {"form": "interstitial, on the plane", "such_places_per_nm2": 0.93, "r²SCAN": {"nearest_site_of_the_clean_cell_A": 1.26, "guest_to_neighbours_A": {"Ti": [2.04, 2.05, 2.14], "Al": [2.19], "Cu": [2.74]}, "guest_Voronoi_volume_A3": 13.1, "largest_move_of_the_host_A": 1.34, "guest_Hirshfeld_moment_muB": 0.01, "segregation_energy_eV": -0.34}}, {"form": "interstitial, 2.9 Å from the plane", "such_places_per_nm2": 0.93, "r²SCAN": {"nearest_site_of_the_clean_cell_A": 1.43, "guest_to_neighbours_A": {"Al": [1.77, 1.78]}, "guest_Voronoi_volume_A3": 14.3, "largest_move_of_the_host_A": 1.78, "guest_Hirshfeld_moment_muB": 0.0, "segregation_energy_eV": -0.34}}, {"form": "interstitial, with an atom of Al pushed out of its site, on the plane", "such_places_per_nm2": 0.93, "r²SCAN": {"site_without_the_guest": {"neighbours": "2 Cu at a mean 2.60 Å, 3 Ti at a mean 2.81 Å and 6 Al at a mean 2.86 Å", "Voronoi_volume_A3": 16.1}, "guest_to_the_pushed_atom_A": 2.97, "guest_off_that_site_A": 1.63, "guest_to_neighbours_A": {"Ti": [1.99, 2.09, 2.1], "Al": [2.36, 2.94]}, "guest_Voronoi_volume_A3": 13.7, "largest_move_of_the_host_but_for_the_pushed_atom_A": 1.49, "guest_Hirshfeld_moment_muB": 0.01, "segregation_energy_eV": -0.31}}], "lowest_form": {"segregation_energy_eV": {"r²SCAN": -0.66, "RPBE": -0.52}, "agreement": "The methods agree on the sign. In r²SCAN and RPBE the interface binds the guest. They span 0.14 eV, or 21% of the largest."}, "cohesion": {"method": "The cell is parted between its two materials by 13 Å of vacuum, with a dipole correction, and relaxed. The change in the work of separation is the guest's energy on the faces less that in its lowest form at the interface (Rice and Wang's measure), so a positive one strengthens it and a negative one embrittles it. This is ideal brittle parting, with no plasticity, and it matters only as far as the guest gathers there. r²SCAN relaxed 11 of the potential's forms on the faces. The two materials stay joined at the cell's second interface.", "lab_check": "This sort missed its lab check, of the sign of a guest's effect on adhesion. With the guest in the lowest form that counted on either face, r²SCAN (in some cases r²SCAN+rVV10) had the right sign in 12 of 13 cases where it lowers a measured adhesion, and in 6 of 11 where it raises one (3 of 11 before we found values on oxides' faces unsound, and stopped counting them). With the guest kept on the wire's face those were 9 of 13 and 9 of 11. Most of the measurements are loose, and a bare face can be far more reactive than a real one.", "doubts": ["Some of these results are doubtful; see the notes after them."], "with_the_guest_on_the_face_of_the_wire": {"form": "added, 1.1 Å beyond the outermost plane of the face of CuAl2", "r²SCAN": {"guest_to_neighbours_A": {"Al": [1.85, 1.85]}, "largest_move_of_the_host_A": 0.34, "guest_Bader_charge_e": -1.0, "guest_Hirshfeld_moment_muB": 0.0, "change_in_work_function_eV": -0.09}, "PBEsol": {"guest_Hirshfeld_moment_muB": 0.0}, "RPBE": {"guest_Hirshfeld_moment_muB": 0.0}, "change_in_work_of_separation_eV_per_guest": {"RPBE": -1.09}, "at_this_coverage": {"r²SCAN": {"J_m2": -0.16, "percent_of_the_clean_work": -5.0}}}, "with_the_guest_on_the_face_of_the_other_material": {"form": "added, 1.1 Å beyond the outermost plane of the face of Ti", "r²SCAN": {"guest_to_neighbours_A": {"Ti": [2.06, 2.08, 2.18]}, "largest_move_of_the_host_A": 0.34, "guest_Hirshfeld_moment_muB": 0.06, "change_in_work_function_eV": -0.22, "segregation_energy_eV": -2.66}, "PBEsol": {"guest_Hirshfeld_moment_muB": 0.02}, "RPBE": {"guest_Hirshfeld_moment_muB": 0.04}, "change_in_work_of_separation_eV_per_guest": {"r²SCAN": -2.0, "RPBE": -1.92}, "at_this_coverage": {"r²SCAN": {"J_m2": -0.3, "percent_of_the_clean_work": -9.0}}, "agreement": "The methods agree on the sign. In r²SCAN and RPBE it lowers the work of separation of the interface. They span 0.08 eV, or 4% of the largest."}, "notes_on_the_results": {"doubts": ["In r²SCAN, PBEsol and RPBE, on the faces, the cell without the guest is magnetic, and the guest can change its moments.", "The clean CuAl2 parts more easily within itself, so this isn't where the joint would break, and its own atoms may also gain by staying on the other face.", "So its faces are metastable, and the value of a guest that disturbs them is unsure by up to about 0.3 eV."]}}, "structure": {"about": "The lowest form at the interface, relaxed in r²SCAN, in Å, from the guest outwards. The interface is normal to z.", "cell": [[6.001, 6.001, 0.0], [-12.001, 6.001, 0.0], [-1.724, -0.366, 21.631]], "atoms": "F 0.00 0.00 0.00; Ti -0.62 1.82 -0.42; Ti -0.12 -1.98 0.32; Ti 1.83 0.03 -0.89; Ti 0.31 0.44 2.06; Ti -3.08 -0.87 -0.28; Al 0.96 -2.17 -2.27; Cu -0.28 1.60 -3.13; Ti 1.30 3.22 0.64; Ti 2.81 -0.63 2.04; Ti -2.31 0.76 2.60; Al -1.52 -2.56 -1.96; Ti 2.47 -2.62 -0.13; Ti -2.09 -1.95 2.22; Al -2.73 0.87 -2.30; Al 1.84 2.50 -2.03; Ti -0.80 2.91 2.25; Ti -3.18 2.14 0.19; Ti 1.34 -2.83 2.53; Ti 3.53 1.98 0.17; Ti 2.49 1.92 2.78; Al 1.70 0.26 -4.00; Al -1.83 3.43 -2.10; Ti -0.16 -1.30 4.32; Ti 4.50 -0.56 -0.05; Ti 0.28 -4.50 -0.55; Cu 3.29 -1.47 -2.79; Al -1.21 -0.43 -4.39; Al 3.98 0.85 -2.28; Ti -0.93 4.61 0.11; Cu -3.18 -1.45 -3.29; Ti -0.47 1.33 4.71; Ti -4.47 -0.62 2.14; Ti 1.98 0.17 4.74; Cu -0.03 -4.26 -3.39; Al 0.63 -2.38 -4.87; Ti 4.11 -2.95 2.21; Ti -5.43 0.88 -0.46; Al 2.28 -4.53 -2.32; Ti -2.77 -0.98 4.81; Ti 1.05 3.58 4.27; Ti -3.24 4.18 2.09; Al -2.24 2.50 -4.60; Al -4.50 2.94 -2.08; Al 0.87 3.46 -4.56; Cu -0.13 1.48 -5.63; Ti 5.16 1.56 2.21; Al -5.32 -1.15 -2.20; Al 4.74 -3.20 -1.72; Ti 1.68 -5.37 2.02; Ti 3.07 -2.22 4.67; Ti -1.65 -3.39 4.77; Ti -5.41 1.90 2.25; Al -4.07 0.52 -4.69; Ti -3.69 2.38 4.44; Ti 3.91 -4.89 0.40; Ti -1.53 3.83 4.76; Al 3.72 2.42 -4.61; Cu 2.84 -1.51 -5.55; Ti 4.60 -0.05 4.54; Ti 0.81 -4.54 4.79; Al 6.21 -0.69 -2.35; Cu -3.13 -1.51 -5.75; Al 4.85 -0.45 -4.65; Cu -3.38 4.84 -3.34; Ti 6.33 -2.42 0.30; Al 3.90 -3.49 -4.39; Ti 6.12 -1.41 2.80; Al 0.88 -0.49 -6.83; Cu -5.97 1.40 -3.33; Ti 0.43 0.09 6.98; Ti -5.26 0.26 4.65; Ti -2.55 0.99 6.68; Ti 2.26 2.25 6.48; Ti 3.44 -4.81 4.18; Al -2.18 0.52 -6.91; Ti 1.01 -2.64 6.77; Al -1.10 -2.44 -7.01; Ti -7.06 -0.34 2.63; Al 1.89 2.45 -6.94; Ti -0.48 2.76 7.26; Al -7.56 0.09 -2.04; Al -1.11 3.53 -6.91; Ti -1.75 -1.91 7.41; Al 3.74 0.57 -6.93; Cu -3.19 4.52 -5.74; Ti -4.00 5.03 4.73; Al 1.92 -3.57 -6.95; Ti 3.21 -1.02 7.35; Cu -0.12 1.45 -8.07; Ti -4.65 -1.17 6.74; Ti 8.26 -0.77 -0.57; Cu 5.80 1.51 -5.82; Al -4.09 2.42 -6.93; Ti -6.40 2.65 4.82; Al -7.06 -0.63 -4.61; Ti -3.20 3.71 6.93; Ti 3.61 -3.72 6.73; Cu -6.16 1.47 -5.71; Al 6.74 -2.41 -4.64; Cu 2.84 -1.51 -8.02; Ti 4.96 1.22 6.99; Al -5.20 -0.62 -6.95; Al 4.87 -2.48 -6.86; Cu -3.11 -1.56 -8.17; Ti 5.91 -1.39 6.62; Cu -1.26 0.31 8.94; Ti -5.26 1.54 7.42; Al 7.90 0.69 -4.83; Al -1.04 -0.60 -9.23; Al 0.62 -1.26 9.21; Ti 1.69 -5.51 7.36; Al 2.92 1.24 8.97; Al 3.81 -5.48 -6.93; Al 0.95 -2.56 -9.31; Al 1.87 0.35 -9.52; Al 6.74 -0.57 -7.01; Al -2.19 2.43 -9.22; Cu -3.18 4.46 -8.12; Ti -7.33 -0.19 6.51; Al -3.62 -0.20 9.20; Al -2.77 2.38 9.21; Al 0.81 3.52 -9.31; Cu -0.19 -3.67 9.31; Cu -4.27 -2.61 8.82; Al -4.14 0.44 -9.26; Cu 5.81 1.52 -8.19; Al 0.20 1.90 10.02; Al 2.33 -3.51 9.32; Cu -6.13 1.46 -8.09; Al 4.87 -0.54 -9.17; Al 3.79 2.37 -9.47; Al 4.85 -2.66 8.95; Cu -0.24 1.46 -10.47; Cu 3.20 -1.07 10.02; Al 3.80 -3.71 -9.15; Al -2.13 -2.33 10.16; Cu -4.83 3.85 8.82; Al -1.14 5.41 -9.24; Al 5.65 -0.17 9.36; Cu 3.05 -1.81 -10.40; Al -6.26 -1.01 9.06; Cu -3.10 -1.46 -10.59; Al -3.08 5.23 9.65; Al -5.51 1.64 10.21; Cu -7.69 0.98 8.79; Al 6.77 -2.51 -9.31; Cu -3.22 4.48 -10.50; Al 7.83 0.47 -9.34; Cu 5.95 1.48 -10.61; Cu -6.21 1.45 -10.50"}, "notes_on_the_results": {"doubts": ["A form that counts at the interface moves three or more of the host's atoms by over 0.6 Å in this narrow cell, so its energy may depend on the coverage. ", "In r²SCAN, at the interface, the cell without the guest is magnetic, which may be an artefact.", "In PBEsol, at the interface, there's no value. Another form or spin state lies over 0.05 eV below r²SCAN's lowest there, in that method."]}, "run_times": ["relaxations with the learned potential PET-MAD, which propose the guest's sites, 4 runs (96 to 150 atoms): 138 to 407 s each on 16 vCPUs (AMD EPYC, Intel Xeon).", "r²SCAN relaxation, 19 runs (96 to 151 atoms): 118 to 3,849 s each on 8 vCPUs (AMD EPYC, Intel Xeon).", "r²SCAN single point, with a search for lower electronic states, in the DFT code, 3 runs (96 to 97 atoms): 535 to 624 s each on 8 vCPUs (AMD EPYC).", "PBEsol stresses of the perfect crystal, for its lattice, in the DFT code (6 atoms): 51 s on 16 vCPUs (AMD EPYC).", "PBEsol single point, with a search for lower electronic states, in the DFT code, 2 runs (96 to 97 atoms): 182 to 199 s each on 8 vCPUs (AMD EPYC).", "RPBE stresses of the perfect crystal, for its lattice, in the DFT code (6 atoms): 49 s on 16 vCPUs (AMD EPYC).", "RPBE single point, with a search for lower electronic states, in the DFT code, 2 runs (96 to 97 atoms): 186 to 209 s each on 8 vCPUs (AMD EPYC).", "r²SCAN single point, with a search for lower electronic states, in the DFT code, in which at least one calculation stopped for want of memory (150 atoms): 5,276 s on 16 vCPUs (Intel Xeon).", "r²SCAN single point, with a search for lower electronic states, in the DFT code, 13 runs (150 to 151 atoms): 62 to 868 s each on one H100.", "PBEsol single point, with a search for lower electronic states, in the DFT code, 5 runs (150 to 151 atoms): 22 to 133 s each on one H100.", "RPBE single point, with a search for lower electronic states, in the DFT code, 5 runs (150 to 151 atoms): 40 to 232 s each on one H100.", "r²SCAN relaxation, 16 runs (150 to 151 atoms): 47 to 167 s each on one H100."]}